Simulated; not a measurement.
{"formula": "V5Mo4Zn", "space_group": "P4/mmm", "property": "plasma frequency and Fermi velocity", "method": {"name": "r²SCAN", "program": "The DFT code and BoltzTraP2 26.3.1", "known_error": "In our tests on 28 metals, its plasma frequencies missed the measured ones by 13% in the median and were mostly too high, most of all in the magnets Fe and FeSn, at 1.7 and 2.6 times the measured."}, "notes": ["BoltzTraP2 interpolated the bands from 891 irreducible k-points. The sums over the Fermi surface are at 300 K, without spin–orbit coupling. The plasma frequency is Drude's, unscreened. All electrons are taken to have one mean free path λ, which isn't calculated. Correlations that make electrons heavier are left out.", "These are the figures of the magnetic order that is given, and can change much with that order."], "caution": "The crystal's structure or ground state is in some doubt; see the notes after the results.", "values": {"plasma_frequency_eV": 4.58, "rms_fermi_velocity_1e5_m_per_s": 4.09, "resistivity_times_mean_free_path_1e-16_ohm_m2": 10.8, "lowest_plasma_frequency_eV": 2.76, "highest_plasma_frequency_eV": 5.26, "resistivity_times_mean_free_path_along_best_axis_1e-16_ohm_m2": 8.34, "resistivity_times_mean_free_path_along_worst_axis_1e-16_ohm_m2": 26.4}, "structure": {"cell": {"a": 3.081, "c": 14.977}, "sites": [["V", "1a", 0, 0, 0], ["V", "2g", 0, 0, 0.203], ["V", "2g", 0, 0, 0.4], ["Mo", "2h", 0.5, 0.5, 0.1014], ["Mo", "2h", 0.5, 0.5, 0.3055], ["Zn", "1d", 0.5, 0.5, 0.5]], "relaxed_in": "r²SCAN", "starting_structure": "a calculated one from the Alexandria database"}, "ground_state": {"method": "r²SCAN", "program": "dft", "energy_above_hull_meV_per_atom": 34, "magnetic_order": "antiferromagnetic"}, "notes_on_the_results": {"notes": ["The plasma frequency is 5.26 eV in the ab plane and 2.76 along c, with a root mean square of 4.58. On their own k-mesh, these sums have 0.68 states per eV and atom at the Fermi level.", "The resistivity times λ is 8.34 × 10⁻¹⁶ Ω m² in the ab plane and 26.4 along c, with a harmonic mean of 10.8.", "The remaining notes are on the crystal's structure and ground state.", "DFT often gives a metal weak moments that the real one lacks, so this one's may not be real."]}, "run_times": {"this_property": ["r²SCAN single point with band energies, 8 runs (10 atoms, 676 k-points, spin-polarised): from 24 s (bands at 63 k-points) to 65 s (bands at 320 k-points) on 16 vCPUs (AMD EPYC), summing to 5.8 min.", "BoltzTraP2, band interpolation and Boltzmann transport, 4 runs (10 atoms, 28 bands): from 8 s (63 irreducible k-points) to 15 s (891 irreducible k-points) on 4 vCPUs (AMD EPYC), summing to 40 s.", "Together these used 96 vCPU-minutes."]}}